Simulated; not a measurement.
{"formula": "Y7Ru2Bi2", "space_group": "Imm2", "property": "magnetic ground state among collinear orders", "method": {"name": "r²SCAN", "program": "dft", "known_error": "On metals with no moment on V to Ni or in an f shell in our tests, it told rightly whether a magnet has a net moment or is an antiferromagnet in 4 of 7, gave moments to 7 of 18 that have no magnetic order, and made weak magnets' moments several times too large. Its competing phases and elements may have used any of our builds. Put on one zero, their energies agreed within 0.13 meV per atom in nine of ten, but about one magnetic run in fifty ended in another state."}, "notes": ["The moments are spins alone, and a site's is that within a sphere whose radius is about 0.4 of its atom's shortest bond.", "A label such as Y1 counts that element's sites, in the structure's order.", "The values with spin–orbit coupling rest on a further run, with no atom moved and the spins started along c. All the others leave it out.", "r²SCAN can give a metal moments that are too large, or that the real one lacks, and can choose the wrong order."], "caution": "Some of these results are doubtful; see the notes after them.", "structure": {"cell": {"a": 4.059, "b": 15.873, "c": 9.402}, "sites": [["Y", "2a", 0, 0, 0], ["Y", "4d", 0, 0.1305, 0.4122], ["Y", "4d", 0, 0.314, 0.6181], ["Y", "4d", 0, 0.3511, 0.257], ["Ru", "4d", 0, 0.2415, 0.9301], ["Bi", "2a", 0, 0, 0.6668], ["Bi", "2b", 0, 0.5, 0.7561]], "relaxed_in": "r²SCAN", "starting_structure": "a calculated one from the Alexandria database"}, "values": {"magnetic_order": "antiferromagnetic", "kind_of_order_is_decided_in_this_method": true, "net_moment_μB_per_formula_unit": 0.0, "site_moments_μB": {"Y1": [0.31, -0.31], "Y3": [0.07, -0.07], "Y4": [0.09, -0.09], "Ru": [0.1, -0.1]}, "with_spin_orbit": {"sizes_of_spin_moments_μB": {"Y": {"from": 0.01, "to": 0.31}}}, "without_it_on_the_same_k_points": {"sizes_of_spin_moments_μB": {"Y": {"from": 0.01, "to": 0.32}}}, "list_of_orders": [{"order": "the ground state's order (spins opposed in none of the Y1–Y1 pairs at 9.42 Å and all at 9.43 Å)", "energy_meV_per_magnetic_atom": -27}, {"order": "spins opposed in all of the Y1–Y1 pairs at 9.42 Å and half at 9.43 Å", "energy_meV_per_magnetic_atom": -17.3}, {"order": "parallel spins", "energy_meV_per_magnetic_atom": 0}, {"order": "no moments", "energy_meV_per_magnetic_atom": 121}]}, "ground_state": {"method": "r²SCAN", "program": "dft", "energy_above_hull_meV_per_atom": 82}, "notes_on_the_results": {"notes": ["By their coarse meshes of k-points, the list's energies can be several meV off.", "Spins are parallel out to 9.40 Å, and opposed in all of the Y1–Y1 pairs at 9.45 Å and in none at 10.24 Å. The spins form alternating (010) layers, 7.9 Å apart.", "This is the lowest state found from six collinear starts. The list's distances and energies, per magnetic atom, are from rougher runs with fewer k-points, on the structure relaxed from parallel spins. With the two compared states relaxed and with the full k-points, this state lies 31 meV per magnetic atom below parallel spins. The atoms that count as magnetic here are 1/7 of the Y."]}}